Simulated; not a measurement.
{"formula": "CaNb2Ru3", "space_group": "P4/mmm", "property": "Mössbauer parameters", "of": {"nucleus": "99Ru"}, "method": {"name": "r²SCAN", "program": "dft", "known_error": "In our tests its isomer shifts missed 11 measured ones by 0.06 mm/s on average, of a range of 1.9."}, "notes": ["The parameters are for atoms at rest. Velocities are for the γ ray of 89.4 keV. The coupling is eQVzz, for the excited level's tabulated quadrupole moment Q of +231 mb (Stone, IAEA, INDC(NDS)-0833, 2021). A site's number counts its element's sites in the structure's order.", "The isomer shift is against Ru metal, from the density at the nucleus by a straight line that is fitted to the measured shifts of 11 sites. Four of those are complex ions, which we calculated in salts of our own choice. We haven't compared this nucleus's calculated couplings with measured ones."], "structure": {"cell": {"a": 3.185, "c": 10.195}, "sites": [["Ca", "1a", 0, 0, 0], ["Nb", "2g", 0, 0, 0.3385], ["Ru", "1d", 0.5, 0.5, 0.5], ["Ru", "2h", 0.5, 0.5, 0.2073]], "relaxed_in": "r²SCAN", "starting_structure": "a calculated one from the Alexandria database"}, "values": {"sites": {"Ru1": {"isomer_shift_mm_per_s": -0.06, "quadrupole_coupling_mm_per_s": -0.22, "Vzz_1e21_V_per_m2": -2.79, "asymmetry": 0, "Vzz_axis": "along c (towards a neighbouring Ru)"}, "Ru2": {"isomer_shift_mm_per_s": -0.02, "quadrupole_coupling_mm_per_s": 0.16, "Vzz_1e21_V_per_m2": 2.04, "asymmetry": 0, "Vzz_axis": "along c"}}, "mean_isomer_shift_mm_per_s": -0.03}, "ground_state": {"method": "r²SCAN", "program": "dft", "energy_above_hull_meV_per_atom": 9, "magnetic_order": "none"}, "notes_on_the_results": {"notes": ["By Löwdin's projections, Ru1's d orbitals hold 7.33 electrons, and dxy + dx²−y² − (dxz + dyz)/2 − dz² is −0.01, with z along the axis of Vzz; Ru2's d orbitals hold 7.41 electrons, and dxy + dx²−y² − (dxz + dyz)/2 − dz² is −0.08, with z along the axis of Vzz. These counts move charge from anions to cations, so they compare only between sites with like neighbours, and to about 0.03 electron. A positive imbalance makes Vzz more positive, but uneven p orbitals, which aren't counted, often outweigh it."]}, "run_times": {"this_property": ["r²SCAN single point with electric field gradients (6 atoms, 3,888 k-points): 14 s on 16 vCPUs (AMD EPYC).", "r²SCAN single point with electric field gradients (6 atoms, 1,800 k-points): 22 s on 4 vCPUs (AMD EPYC).", "r²SCAN single point (6 atoms, 864 k-points): 11 s on 4 vCPUs (AMD EPYC).", "Together these used 5.9 vCPU-minutes."]}}